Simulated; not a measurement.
{"formula": "Mn2TiV3(PO4)6", "space_group": "R3", "property": "surface energy and work function", "of": {"face": "(1 0 -1 1)", "terminations": ["O, with P at 0.10 Å, O (out of MnO2) at 0.36 Å, O at 0.99 Å, O at 1.20 Å, V at 1.37 Å, O at 1.72 Å and P at 2.13 Å beneath it as cut", "O, with PO at 1.32 Å, MnO (out of MnO2) at 1.64 Å and O at 2.25 Å beneath it as cut"]}, "method": {"name": "r²SCAN on a slab", "program": "dft", "known_error": "In our r²SCAN tests on four faces of Fe and Ni, work functions were 0.25 to 1.0 eV too low, and Fe's mean surface energy matched measurement; other magnets' are untested."}, "notes": ["The slab was started in the crystal's magnetic order, and no other was tried at the face.", "The surface stress is rough: in our test on one face of a metal, it went from 0.8 to 1.9 N/m with the mesh and the thickness.", "The moments are sizes, for each element's outermost atoms, however deep those lie. Each is within a sphere whose radius is about 0.4 of its atom's shortest bond, so a change in that bond at the face changes the value by that alone.", "The cut isn't flat, but goes round some atoms.", "The cut breaks 7.9 V–O (1.99 to 2.03 Å), 6.3 Mn–O (2.19 to 2.22 Å) and 1.6 P–O (1.55 Å) bonds per nm², for the two new faces together.", "The slab's two sides differ, so its energy and stress are their means, and any pair of numbers is in the order of the terminations.", "The slab's atoms weren't shaken in DFT, so any distortion that orders the orbitals at the face may have been missed. In our tests with a U on six faces whose ions have a choice of orbitals, shaking lowered two surface energies, by 12 and 23%.", "The slab is bare and stoichiometric. A learned potential (PET-OMat) chose its cut and starting positions, from which r²SCAN relaxed it, with its middle held. A reconstruction may have been missed, and no other thickness was tried.", "The remaining notes are on the crystal's structure and ground state.", "Without a U, r²SCAN can turn an insulating oxide or halide with moments into a metal.", "r²SCAN can give a metal moments that are too large, or that the real one lacks, and can choose the wrong order."], "caution": "Some of these results are doubtful; see the notes after them.", "structure": {"cell": {"a": 8.553, "c": 20.789}, "sites": [["Mn", "3a", 0, 0, -0.0008], ["Mn", "3a", 0, 0, 0.4982], ["Ti", "3a", 0, 0, 0.6443], ["V", "3a", 0, 0, 0.1418], ["V", "3a", 0, 0, 0.3562], ["V", "3a", 0, 0, 0.8584], ["P", "9b", 0.0013, 0.7104, 0.2493], ["P", "9b", 0.0414, 0.3748, 0.4175], ["O", "9b", -0.0034, 0.1862, 0.6903], ["O", "9b", 0.0029, 0.8087, 0.1882], ["O", "9b", 0.022, 0.8342, 0.9219], ["O", "9b", 0.0179, 0.1842, 0.4208], ["O", "9b", 0.1394, 0.661, 0.9767], ["O", "9b", 0.14, 0.4726, 0.4778], ["O", "9b", 0.17, 0.4793, 0.7437], ["O", "9b", 0.1691, 0.686, 0.245]], "relaxed_in": "r²SCAN", "starting_structure": "a calculated one from the Materials Project", "slab": {"atoms": 72, "thickness_A": 13.9, "surface_cell": {"a": 8.56, "b": 8.52, "gamma": 120.2}}}, "values": {"mean_surface_energy_J_per_m2": 1.38, "work_function_eV": [6.21, 6.98], "mean_tensile_surface_stress_averaged_over_directions_N_per_m": 0.9, "outer_atoms_move_out_from_slab_middle_A": [{"O": 1.12}, {"O": -0.5}], "moment_within_spheres_of_topmost_atoms_μB": [{"V": 1.38, "Mn": 4.1}, {"V": 0.73, "Mn": 3.9}], "their_moment_within_spheres_in_the_crystal_μB": [{"V": 1.26, "Mn": 4.29}, {"V": 1.34, "Mn": 4.28}]}, "ground_state": {"method": "r²SCAN", "program": "dft", "energy_above_hull_meV_per_atom": 3, "magnetic_order": "ferrimagnetic", "kind_of_order_is_decided_in_this_method": false}, "notes_on_the_results": {"notes": ["Relaxing moves Mn atoms by up to 1.8 Å, so the values are of a face that has rearranged, and may no longer end as it was cut.", "In r²SCAN+U (U = 1.7 eV on Mn, 1.4 eV on Ti and 1 eV on V) the crystal has a gap of 0.46 eV. Here it's relaxed and cut without the U, which our slabs keep only for closed shells, or for magnets with a clear gap. The slab's d or f electrons may still have settled in other orbitals than the crystal's, which isn't checked directly.", "Another cut of this face gives 1.27 J/m², as the mean of its two sides.", "The remaining notes are on the crystal's structure and ground state.", "The magnetic order is undecided, since the lowest states are too close to rank with confidence.", "A distortion to a lower symmetry strains the crystal by up to 0.3% and shifts atoms by up to 0.03 Å, which is averaged out in the structure that is given.", "The ground state's Fermi level lies about 0.8 eV above a gap of about 0.3 eV, with 5 electrons between them for every 36 atoms, and about 0.1 eV below a gap of about 0.3 eV, with 1 hole between them for every 36 atoms."]}, "run_times": {"this_property": ["The learned potential PET-OMat, first guess at the structure, which DFT may not use (72 atoms): 30 s on 4 vCPUs (AMD EPYC).", "The learned potential PET-OMat, screening and relaxations of candidate slabs, 5 runs: from 14 s (at most 96 atoms) to 24 min (at most 197 atoms, 7 faces) on 16 vCPUs (AMD EPYC), summing to 40 min.", "r²SCAN relaxation in a fixed cell, 2 runs (144 atoms, 15 k-points, spin-polarised, cell with vacuum): 14 min (7 steps) and 25 min (9 steps) on 32 vCPUs (Intel Xeon).", "r²SCAN relaxation in a fixed cell, 2 runs (72 atoms, 25 k-points, spin-polarised, cell with vacuum, 10 steps): 11 min each on 16 vCPUs (Intel Xeon).", "r²SCAN single point, 5 runs (spin-polarised): from 14 min (72 atoms, 245 k-points) to 25 min (144 atoms, 28 k-points, cell with vacuum) on 32 vCPUs (Intel Xeon), summing to 84 min.", "r²SCAN single point, 2 runs (72 atoms, 49 k-points, spin-polarised, cell with vacuum): 17 min each on 16 vCPUs (Intel Xeon).", "Together these used 91 vCPU-hours.", "These runs were for 4 cuts of its faces together."]}}